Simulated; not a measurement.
{"formula": "CaBiO3", "space_group": "R3", "property": "orbital make-up of the electronic states", "method": {"name": "r²SCAN, with Löwdin's projections of the states", "program": "our DFT code", "known_error": "In our tests on 61 crystals, our DFT code and VASP agreed within 0.05 eV on a centre and 1 point on a share nine times in ten, but another choice of orbitals often changes a share by 10 to 60% of itself, and typically moves a centre by 0.1 eV, or by 0.3 for an early metal's d and 0.7 for a metal's p."}, "notes": ["Our DFT code projects the states on free atoms' orbitals, made orthogonal by Löwdin's method, and our own script averages over energy, so counts and shares are approximate.", "A shell's centre is the mean energy of the middle 80% of its filled states, over all its element's atoms, and its marks are the means around their 10% and 90% points. Its count includes its share of the bonds, so a formally empty shell has one too.", "What a shell has below the lowest energy that is counted, as in the 2s bands of N, O and F, is left out, so its count can be short.", "Energies are from the valence-band top, and states are counted down to −12 eV, or −17 for Bi 6s. A shell may have gaps between its marks, so its centre is a mean and needn't be a level. Weight in a distant band can pull a mark far out, and the centre too.", "The shares of the highest filled and the lowest empty state are means over any states that are degenerate with them. Those within 0.3 eV can differ, since a flatter band nearby can outweigh that state.", "The rest of the states lies in shells that aren't named, such as most elements' outer s, or in no orbital, as between the atoms. Most metals' empty p shells aren't projected on, so their neighbours' counts and shares take in part of that weight.", "The empty d shell of Ca is projected on for the shares, and not for the counts.", "The d shell of Ca is wide enough to take in part of the neighbours' states, so its weight in the filled states can be too high.", "These states are calculated without spin–orbit coupling, which would split Bi 6p.", "The remaining notes are on the crystal's structure and ground state.", "The gap in r²SCAN is typically 20 to 30% too narrow, by our tests."], "structure": {"cell": {"a": 5.818, "c": 15.287}, "sites": [["Ca", "3a", 0, 0, 0], ["Ca", "3a", 0, 0, 0.494], ["Bi", "3a", 0, 0, 0.2181], ["Bi", "3a", 0, 0, 0.7081], ["O", "9b", 0.0443, 0.7081, 0.7734], ["O", "9b", 0.0612, 0.3761, 0.2813]], "relaxed_in": "r²SCAN", "starting_structure": "a calculated one from the Alexandria database"}, "values": {"filled_shells": {"Bi 6s": {"electrons_per_atom": 1.4, "centre_eV": -8.84, "lower_mark_eV": -10.5, "upper_mark_eV": -1.8}, "Bi 6p": {"electrons_per_atom": 1.2, "centre_eV": -4.23, "lower_mark_eV": -5.3, "upper_mark_eV": -2.7}, "O 2p": {"electrons_per_atom": 5.1, "centre_eV": -2.53, "lower_mark_eV": -5.0, "upper_mark_eV": -1.4}}, "shares_within_0.3_eV_of_the_valence_band_top_percent": {"O 2p": 75, "Bi 6s": 19, "Bi 6p": 2, "Ca 3d": 2, "the rest": 3}, "shares_within_0.3_eV_of_the_conduction_band_bottom_percent": {"O 2p": 50, "Bi 6s": 27, "Bi 6p": 12, "Ca 3d": 4, "the rest": 7}, "shares_of_the_highest_filled_state_percent": {"O 2p": 75, "Bi 6s": 20, "Ca 3d": 1, "Bi 6p": 1, "the rest": 3}, "shares_of_the_lowest_empty_state_percent": {"O 2p": 49, "Bi 6s": 26, "Bi 6p": 14, "Ca 3d": 4, "the rest": 8}}, "ground_state": {"method": "r²SCAN", "program": "our DFT code", "energy_above_hull_meV_per_atom": 20, "magnetic_order": "none"}, "notes_on_the_results": {"notes": ["The remaining notes are on the crystal's structure and ground state.", "The crystal lies 20 meV per atom above another structure of this formula, one from OQMD in space group R3 too but with its atoms arranged differently."]}, "run_times": {"this_property": ["Our DFT code, r²SCAN single point with density of states, 2 runs (10 atoms, 6×6×6 k-mesh, 12×12×12 k-mesh for the density of states): 23 to 24 s each on 16 vCPUs (AMD EPYC).", "Of these, the runs added for the analysis of the shells (methods run: r²SCAN) used 6.1 vCPU-minutes.", "Of these, the runs added for the analysis of the band edges (methods run: r²SCAN) used 6.4 vCPU-minutes.", "A calculation may also rest on runs that weren't added for it."]}}